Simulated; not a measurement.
{"property": "energy of a planar fault", "host": "GaSb", "host_structure": "zinc-blende", "fault": "coherent twin boundary on (1 1 1)", "condition": "+2% of biaxial strain", "series": ["The coherent twin boundary on (1 1 1) in zinc-blende GaSb, by biaxial strain"], "definition": "The energy is the excess over the perfect crystal, for each unit of the fault's area. The twin is a rotated one, which keeps the crystal's polarity. The strain lies in the fault's plane, and the crystal is free along the normal.", "method": "r²SCAN, with plane waves and PAW, in a periodic cell of 40 atoms with no vacuum, and two boundaries in its 70 Å. The stacking defines the structure, so none was searched for. The atoms and the cell relaxed along the normal, keeping the threefold symmetry. The plane waves faded out smoothly about a cutoff of 360 eV, with Gaussian smearing of 0.01 eV, and energies are taken to zero width. It was relaxed on 6×6×1 k-points, and its energy is on 11×11×1. The DFT code's search for lower electronic states ran on each final structure, and included magnetic ones. HSE06, PBEsol and LDA repeated it as single points on r²SCAN's structures, at 300, 300 and 300 eV. The structures were scaled by 0.997 for PBEsol and 0.986 for LDA, which brings the pure host to that functional's own volume. HSE06 took the coarser mesh, and its energies add r²SCAN's change from that to the finer one. TASK gave band edges alone. There is no spin–orbit coupling, and no vibration or temperature. Neighbours are listed out to 3.24 Å, or to 1.22 times the nearest one's distance if that is more.", "known_errors": "Against measured intrinsic, I2 and single Shockley faults in 20 semiconductors, the median error was 10% (6 mJ/m²) in r²SCAN, 11% in HSE06, 18% in PBEsol and 29% in LDA. r²SCAN missed by a factor of 1.7 to 4.6 in ZnO, where it was low, and in GaN, InN, BeO, ZnS and ZnSe, where it was high. Other stackings' energies weren't checked. Cells half as long again moved 14 faults' energies by 1.2 mJ/m² (0.5%) on average, and at most by 9 (2.5%). The effect of strain or of carriers hasn't been checked against measurements.", "fault_energy_mJ_per_m2": {"r2SCAN": 29.5, "HSE06": 26.0, "PBEsol": 27.4, "LDA": 28.8}, "agreement": "The methods agree on the sign. They span 3.5, or 13% of their mean size.", "band_edges": {"about": "These are one-electron levels of the repeated cell, with no exciton. Each shift is from the perfect crystal's edge, aligned by the atoms' potentials midway between faults, and a narrowing over the gap means that the bands overlap. r²SCAN looked for the edges at the crystal's valleys and along lines of the plane's zone, and the other functionals took its best k-points, which are in the cell's first two reciprocal vectors. A share is a level's within 4 Å of a fault's middle, where 20% of the atoms lie. A level that the fault binds weakly or repels depends on the faults' spacing, and on the field that their steps of potential leave between them. A shift away from the gap comes from the repetition, and a lone fault has none. Against 12 measured falls of an exciton's energy at stacking faults, HSE06's narrowing had a median error of 23% (0.03 eV). It was within 15% for six of seven faults in 4H-SiC and 78% too large for the (4,1) fault, and 31 to 52% too small in GaN, ZnO and GaAs. Other boundaries' levels weren't checked. Cells half as long again moved five narrowings by 0.02 eV (14%) on average, and more than doubled 3C-SiC's, which is polar.", "HSE06": {"perfect_gap_eV": 0.399, "narrowing_eV": -0.005, "last_filled_level": {"shift_eV": 0.001, "share_near_a_fault": 0.19, "k_in_the_plane": [0.0, 0.0]}, "first_empty_level": {"shift_eV": 0.006, "share_near_a_fault": 0.17, "k_in_the_plane": [0.0, 0.0]}}, "r2SCAN": {"perfect_gap_eV": 0.183, "narrowing_eV": 0.051, "last_filled_level": {"shift_eV": 0.047, "share_near_a_fault": 0.19, "k_in_the_plane": [0.025, 0.0]}, "first_empty_level": {"shift_eV": -0.003, "share_near_a_fault": 0.2, "k_in_the_plane": [0.0, 0.0]}}, "TASK": {"perfect_gap_eV": 0.502, "narrowing_eV": -0.005, "last_filled_level": {"shift_eV": 0.001, "share_near_a_fault": 0.19, "k_in_the_plane": [0.0, 0.0]}, "first_empty_level": {"shift_eV": 0.006, "share_near_a_fault": 0.17, "k_in_the_plane": [0.0, 0.0]}}, "agreement_on_the_narrowing": "A method is within 0.01 of zero, so the sign is unsure. They span 0.056, or 275% of their mean size."}, "rise_in_an_electron's_potential_energy_across_the_fault_towards_the_cation_face_eV": {"r2SCAN": -0.002, "HSE06": -0.003, "PBEsol": -0.001, "LDA": -0.002}, "at_the_fault_r2SCAN": {"energy_for_each_cell_of_the_plane_meV": 31.2, "area_of_that_cell_ang2": 16.94, "on_the_coarser_mesh_mJ_per_m2": 29.3, "expansion_along_the_normal_ang": 0.018, "layers_by_cubic_or_hexagonal_stacking": "ccccchccccccccchcccc", "nearest_inequivalent_atoms": [{"element": "Ga", "height_ang": -4.86, "stacking": "cubic", "neighbours_ang": "1 Sb at 2.659, 3 Sb at 2.691", "bader_charge_e": 0.38}, {"element": "Sb", "height_ang": -2.2, "stacking": "cubic", "neighbours_ang": "1 Ga at 2.659, 3 Ga at 2.694", "bader_charge_e": -0.38}, {"element": "Ga", "height_ang": -1.34, "stacking": "hexagonal", "neighbours_ang": "1 Sb at 2.679, 3 Sb at 2.694", "bader_charge_e": 0.38}, {"element": "Sb", "height_ang": 1.34, "stacking": "hexagonal", "neighbours_ang": "1 Ga at 2.679, 3 Ga at 2.693", "bader_charge_e": -0.38}, {"element": "Ga", "height_ang": 2.2, "stacking": "cubic", "neighbours_ang": "1 Sb at 2.657, 3 Sb at 2.693", "bader_charge_e": 0.38}, {"element": "Sb", "height_ang": 4.85, "stacking": "cubic", "neighbours_ang": "1 Ga at 2.657, 3 Ga at 2.691", "bader_charge_e": -0.38}]}, "perfect_crystal_r2SCAN": {"space_group": "F-43m (216)", "unstrained_cell_to_which_the_indices_refer": {"a_ang": 6.132, "b_ang": 6.132, "c_ang": 6.132, "alpha": 90.0, "beta": 90.0, "gamma": 90.0}, "bulk_modulus_at_fixed_shape_and_sites_GPa": 54, "unstrained_gap_eV": 0.42, "stress_xx_yy_zz_GPa_tension_positive": [2.3, 2.3, 0.0], "atoms": [{"element": "Sb", "neighbours_ang": "1 Ga at 2.660, 3 Ga at 2.692", "bader_charge_e": -0.38}, {"element": "Ga", "neighbours_ang": "1 Sb at 2.660, 3 Sb at 2.692", "bader_charge_e": 0.38}]}, "structure_r2SCAN": {"space_group": "P6_3mc (186)", "cell_ang": [[4.423, 0.0, 0.0], [2.212, 3.83, 0.0], [0.0, 0.0, 70.252]], "atoms_ang": ["Ga 0.000 0.000 -0.018", "Sb 0.000 0.000 2.642", "Ga 4.423 2.554 3.492", "Sb 4.423 2.554 6.152", "Ga 2.212 1.277 7.002", "Sb 2.212 1.277 9.662", "Ga 0.000 0.000 10.512", "Sb 0.000 0.000 13.172", "Ga 4.423 2.554 14.021", "Sb 4.423 2.554 16.680", "Ga 2.212 1.277 17.537", "Sb 2.212 1.277 20.216", "Ga 4.423 2.554 21.072", "Sb 4.423 2.554 23.729", "Ga 0.000 0.000 24.579", "Sb 0.000 0.000 27.239", "Ga 2.212 1.277 28.089", "Sb 2.212 1.277 30.749", "Ga 4.423 2.554 31.598", "Sb 4.423 2.554 34.259", "Ga 0.000 0.000 35.108", "Sb 0.000 0.000 37.769", "Ga 2.212 1.277 38.618", "Sb 2.212 1.277 41.278", "Ga 4.423 2.554 42.128", "Sb 4.423 2.554 44.788", "Ga 0.000 0.000 45.638", "Sb 0.000 0.000 48.298", "Ga 2.212 1.277 49.148", "Sb 2.212 1.277 51.806", "Ga 4.423 2.554 52.663", "Sb 4.423 2.554 55.342", "Ga 2.212 1.277 56.198", "Sb 2.212 1.277 58.856", "Ga 0.000 0.000 59.705", "Sb 0.000 0.000 62.365", "Ga 4.423 2.554 63.215", "Sb 4.423 2.554 65.875", "Ga 2.212 1.277 66.725", "Sb 2.212 1.277 69.385"]}, "run_times": ["r²SCAN relaxation of the perfect crystal, in the DFT code (2 atoms): 9 s on 8 vCPUs (AMD EPYC).", "r²SCAN relaxation of a fault, with single points of it and of the perfect crystal, in the DFT code (40 atoms): 705 s on 16 vCPUs (Intel Xeon 6975P-C).", "HSE06 single points on r²SCAN's structures, in the DFT code (40 atoms): 716 s on 16 vCPUs (AMD EPYC 9R45).", "PBEsol search for the perfect crystal's volume, in the DFT code (2 atoms): 5 s on 8 vCPUs (AMD EPYC).", "PBEsol single points on r²SCAN's structures, in the DFT code (40 atoms): 188 s on 16 vCPUs (AMD EPYC 9R45).", "LDA search for the perfect crystal's volume, in the DFT code (2 atoms): 4 s on 8 vCPUs (AMD EPYC).", "LDA single points on r²SCAN's structures, in the DFT code (40 atoms): 273 s on 16 vCPUs (Intel Xeon 6975P-C).", "TASK single points on r²SCAN's structures, in the DFT code (40 atoms): 1,076 s on 16 vCPUs (Intel Xeon 6975P-C)."]}